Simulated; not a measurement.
{"material": "V(110) on YF₃(001) (β-YF₃ structure)", "family": "metal films on oxides and halides", "design": {"metal": "V(110)", "substrate": "YF3(001)"}, "interface": "V(110) on YF₃(001) (β-YF₃ structure)", "metal_structure": "bcc", "model": "A clean film on a clean face, at 0 K. It is strained to a common cell with at least six of its atoms to a layer, and never to a smaller one or a multiple of that, even where the two lattices match, so it usually meets the face at many different sites. The work of adhesion is the work to part them, or twice the metal's surface energy if that is less. The contact angle follows from it by the Young–Dupré equation.", "method": "r²SCAN+rVV10 with PAW at 450 eV, in the DFT code. The learned potential PET-MAD searched for the face's reconstruction and the film's placing, and DFT relaxed the lowest that it found, with the ceramic's lower half held and the film's outer layers rigid. There is no dipole correction. Each material's crystal and surface energy, and an insulator's band edges, were calculated once beforehand, and aren't among this design's timed runs.", "check_against_measurements": {"summary": "The work of adhesion was compared with published wetting, mostly read at second hand (Harding 1970, Ogino 1973, Li 1992, Gladkikh 2015, and others). Nearly all is of liquid drops, whose works were divided by 0.78, the median ratio of the liquids' measured tensions to the calculated surface energies. On 46 pairs, changes were 0.73 J/m² off, against 0.84 for predicting none, but changes of substrate alone were no better than predicting none, and Fe, Co and Ni on silica came out about 1 J/m² too low. So the least change is supported only for a change of metal. A single contact angle, fitted to all pairs, does better, at 0.60. Pairs that reacted in the laboratory were left out, though some are allowed here, such as Ti on MgO. The angle was not scored, and the height and the barrier are unchecked. Three pairs that were found later, on Y₂O₃ and BaTiO₃, were missed by 0.4 to 0.6 J/m², and leave those figures nearly as they are. Only 16 of the listed crystals were compared, so the rest are unchecked, as are films of Sb, Bi and compounds.", "properties": {"work of adhesion": {"bar": "missed, with an error in a change of 0.73 J/m² where at most 0.45 was allowed, and 73% of signs right where 80% were needed", "least_change_taken_as_resolved": "0.8 J/m²"}}, "failed": {"a work of adhesion's change between two substrates": "an error in a change of 0.68 J/m², against a bar of 0.45 and 0.60 for predicting no change"}}, "work_of_adhesion_J_per_m2": 1.13, "work_to_part_J_per_m2": 1.13, "work_to_part_before_sides_relax_J_per_m2": 1.84, "work_to_part_by_PET_MAD_J_per_m2": 1.08, "given_back_as_sides_relax_J_per_m2": {"film": 0.27, "ceramic": 0.44}, "contact_angle_degrees": 128, "metal_surface_energy_J_per_m2": 2.92, "ceramic_surface_energy_mean_of_both_faces_J_per_m2": 1.05, "first_layer_above_highest_ceramic_atom_angstrom": 1.98, "first_layer_to_nearest_ceramic_atom": {"V–F": {"least_angstrom": 1.97, "mean_angstrom": 2.7, "film_atoms": 14, "film_atoms_near_the_least": 6, "near_means_within_angstrom": 0.35}, "V–Y": {"least_angstrom": 2.97, "mean_angstrom": 3.47, "film_atoms": 14, "film_atoms_near_the_least": 3, "near_means_within_angstrom": 0.35}}, "in_the_top_angstrom_of_a_cell_of_the_bare_face": "3 F and 1 Y", "area_angstrom2": 87.0, "film_principal_strains": [0.0375, -0.0429], "angle_as_laid_between_film_shortest_in_plane_bond_and_face_shortest_repeat_degrees": 23.3, "k_mesh": [4, 2, 1], "electron_barrier_with_HSE06_edges_eV": 3.53, "ceramic_HSE06_gap_on_its_mesh_eV": 10.32, "barrier_range_over_the_middle_atoms_eV": 0.87, "barrier_definition": "The bulk's HSE06 conduction edge, lined up on the electrostatic potential at the slab's middle atoms, less the slab's r²SCAN+rVV10 Fermi level. The range is the span of those atoms' line-ups. That span is between single sites of a thin, relaxed slab, and isn't the mean's error. In 173 test designs the innermost atoms alone moved the mean by at most about 0.25 eV.", "bulk_HSE06_and_r2SCAN_edges_seconds_on_16_CPUs": 31, "crystals": ["YF₃ is indexed in Pnma, with a = 6.364 Å, b = 6.838 Å, c = 4.347 Å, as DFT relaxed it. It started from the Crystallography Open Database's entry 4124705, which PET-MAD relaxed first."], "structure_relaxed_by_PET_MAD": {"cell_angstrom": [[6.364, 0.0, 0.0], [0.0, 13.677, 0.0], [0.0, 0.0, 27.732]], "elements": ["F", "F", "F", "F", "F", "F", "Y", "Y", "Y", "Y", "F", "F", "F", "F", "F", "F", "F", "F", "F", "F", "F", "F", "Y", "Y", "Y", "Y", "F", "F", "F", "F", "F", "F", "F", "F", "F", "F", "F", "F", "Y", "Y", "Y", "Y", "F", "F", "F", "F", "F", "F", "F", "F", "F", "F", "F", "F", "Y", "Y", "Y", "Y", "F", "F", "F", "F", "F", "F", "V", "V", "V", "V", "V", "V", "V", "V", "V", "V", "V", "V", "V", "V", "V", "V", "V", "V", "V", "V", "V", "V", "V", "V", "V", "V", "V", "V", "V", "V", "V", "V", "V", "V", "V", "V", "V", "V", "V", "V", "V", "V", "V", "V", "V", "V", "V", "V", "V", "V", "V", "V", "V", "V", "V", "V"], "positions_angstrom": [[2.521, 3.184, 5.501], [2.521, 10.023, 5.501], [2.522, 0.232, 5.5], [2.522, 7.071, 5.5], [0.271, 5.128, 6.167], [0.271, 11.967, 6.167], [3.981, 1.709, 6.3], [3.981, 8.547, 6.3], [2.376, 5.128, 6.665], [2.376, 11.966, 6.665], [6.081, 1.709, 6.825], [6.081, 8.548, 6.825], [4.338, 3.858, 6.897], [4.338, 10.697, 6.897], [4.338, 6.398, 6.897], [4.338, 13.237, 6.897], [1.156, 3.779, 8.04], [1.156, 10.618, 8.04], [1.156, 6.478, 8.039], [1.156, 13.316, 8.039], [3.018, 1.71, 8.199], [3.018, 8.548, 8.199], [5.627, 5.129, 8.245], [5.627, 11.967, 8.245], [0.832, 1.71, 8.853], [0.832, 8.548, 8.853], [3.321, 5.129, 8.955], [3.321, 11.967, 8.955], [5.308, 2.987, 9.094], [5.308, 9.826, 9.094], [5.308, 0.432, 9.094], [5.308, 7.271, 9.094], [2.16, 2.965, 10.28], [2.159, 9.832, 10.272], [2.176, 0.435, 10.283], [2.154, 7.28, 10.265], [0.206, 5.132, 10.409], [0.211, 11.98, 10.454], [4.064, 1.704, 10.52], [4.032, 8.556, 10.566], [2.412, 5.139, 10.961], [2.418, 11.96, 10.967], [6.248, 1.7, 11.171], [6.203, 8.54, 11.204], [4.29, 3.845, 11.349], [4.265, 10.713, 11.473], [4.256, 6.41, 11.413], [4.295, 13.244, 11.457], [1.258, 3.895, 12.471], [1.204, 10.692, 12.564], [1.199, 6.381, 12.524], [1.322, 13.212, 12.546], [3.202, 1.734, 12.563], [2.993, 8.531, 12.545], [5.644, 5.098, 12.65], [5.706, 11.997, 12.75], [1.122, 1.756, 13.064], [0.922, 8.513, 13.182], [3.567, 4.926, 13.62], [3.814, 12.126, 13.886], [5.644, 3.116, 13.706], [5.376, 9.792, 13.658], [5.728, 0.491, 13.735], [5.425, 7.069, 13.692], [5.749, 3.634, 15.659], [3.58, 4.678, 15.541], [1.202, 5.593, 15.939], [5.467, 6.651, 15.651], [3.201, 7.602, 15.995], [0.828, 8.531, 16.195], [5.081, 9.604, 15.635], [2.633, 10.443, 15.954], [0.288, 11.49, 16.102], [4.295, 12.391, 15.773], [2.036, 13.455, 15.956], [-0.255, 14.23, 15.739], [3.89, 15.397, 15.924], [1.635, 2.655, 16.09], [-0.423, 2.193, 17.915], [3.743, 3.186, 17.894], [1.449, 4.161, 17.948], [5.55, 5.117, 17.875], [3.335, 6.091, 17.895], [1.051, 7.032, 17.994], [5.134, 8.042, 17.949], [2.91, 9.048, 17.96], [0.576, 10.022, 18.035], [4.643, 10.982, 17.951], [2.378, 11.966, 17.96], [0.045, 12.948, 17.985], [4.146, 13.927, 17.932], [1.88, 14.874, 17.974], [5.783, 3.661, 20.128], [3.51, 4.638, 20.128], [1.237, 5.615, 20.128], [5.329, 6.592, 20.128], [3.056, 7.569, 20.128], [0.783, 8.546, 20.128], [4.874, 9.522, 20.128], [2.601, 10.499, 20.128], [0.328, 11.476, 20.128], [4.42, 12.453, 20.128], [2.146, 13.43, 20.128], [-0.126, 14.407, 20.128], [3.965, 15.384, 20.128], [1.692, 2.684, 20.128], [-0.354, 2.196, 22.232], [3.738, 3.173, 22.232], [1.465, 4.15, 22.232], [5.556, 5.126, 22.232], [3.283, 6.103, 22.232], [1.01, 7.08, 22.232], [5.101, 8.057, 22.232], [2.828, 9.034, 22.232], [0.555, 10.011, 22.232], [4.647, 10.988, 22.232], [2.374, 11.965, 22.232], [0.101, 12.942, 22.232], [4.192, 13.919, 22.232], [1.919, 14.896, 22.232]]}, "structure_relaxed_by_DFT": {"cell_angstrom": [[6.364, 0.0, 0.0], [0.0, 13.677, 0.0], [0.0, 0.0, 27.732]], "elements": ["F", "F", "F", "F", "F", "F", "Y", "Y", "Y", "Y", "F", "F", "F", "F", "F", "F", "F", "F", "F", "F", "F", "F", "Y", "Y", "Y", "Y", "F", "F", "F", "F", "F", "F", "F", "F", "F", "F", "F", "F", "Y", "Y", "Y", "Y", "F", "F", "F", "F", "F", "F", "F", "F", "F", "F", "F", "F", "Y", "Y", "Y", "Y", "F", "F", "F", "F", "F", "F", "V", "V", "V", "V", "V", "V", "V", "V", "V", "V", "V", "V", "V", "V", "V", "V", "V", "V", "V", "V", "V", "V", "V", "V", "V", "V", "V", "V", "V", "V", "V", "V", "V", "V", "V", "V", "V", "V", "V", "V", "V", "V", "V", "V", "V", "V", "V", "V", "V", "V", "V", "V", "V", "V", "V", "V"], "positions_angstrom": [[2.521, 3.184, 5.501], [2.521, 10.023, 5.501], [2.522, 0.232, 5.5], [2.522, 7.071, 5.5], [0.271, 5.128, 6.167], [0.271, 11.967, 6.167], [3.981, 1.709, 6.3], [3.981, 8.547, 6.3], [2.376, 5.128, 6.665], [2.376, 11.966, 6.665], [6.081, 1.709, 6.825], [6.081, 8.548, 6.825], [4.338, 3.858, 6.897], [4.338, 10.697, 6.897], [4.338, 6.398, 6.897], [4.338, 13.237, 6.897], [1.156, 3.779, 8.04], [1.156, 10.618, 8.04], [1.156, 6.478, 8.039], [1.156, 13.316, 8.039], [3.018, 1.71, 8.199], [3.018, 8.548, 8.199], [5.627, 5.129, 8.245], [5.627, 11.967, 8.245], [0.832, 1.71, 8.853], [0.832, 8.548, 8.853], [3.321, 5.129, 8.955], [3.321, 11.967, 8.955], [5.308, 2.987, 9.094], [5.308, 9.826, 9.094], [5.308, 0.432, 9.094], [5.308, 7.271, 9.094], [2.173, 2.973, 10.245], [2.171, 9.837, 10.242], [2.181, 0.43, 10.252], [2.171, 7.273, 10.234], [0.232, 5.137, 10.35], [0.228, 11.975, 10.372], [4.057, 1.702, 10.534], [4.039, 8.56, 10.569], [2.428, 5.139, 10.996], [2.411, 11.963, 10.993], [6.243, 1.7, 11.132], [6.223, 8.543, 11.151], [4.306, 3.844, 11.319], [4.261, 10.718, 11.444], [4.274, 6.408, 11.376], [4.288, 13.246, 11.452], [1.209, 3.877, 12.405], [1.187, 10.703, 12.51], [1.189, 6.378, 12.474], [1.254, 13.234, 12.489], [3.128, 1.735, 12.512], [2.976, 8.529, 12.484], [5.644, 5.102, 12.659], [5.682, 11.989, 12.797], [1.057, 1.764, 13.076], [0.921, 8.516, 13.182], [3.546, 4.936, 13.542], [3.751, 12.09, 13.858], [5.567, 3.111, 13.679], [5.37, 9.786, 13.611], [5.635, 0.495, 13.73], [5.415, 7.082, 13.652], [5.759, 3.681, 15.676], [3.552, 4.655, 15.494], [1.247, 5.58, 15.905], [5.531, 6.658, 15.642], [3.239, 7.555, 15.943], [0.952, 8.556, 16.149], [5.121, 9.594, 15.635], [2.626, 10.444, 15.874], [0.32, 11.447, 16.068], [4.273, 12.323, 15.791], [1.956, 13.434, 15.927], [-0.247, 14.234, 15.756], [3.792, 15.395, 15.91], [1.605, 2.622, 16.039], [-0.419, 2.213, 17.905], [3.725, 3.16, 17.867], [1.428, 4.17, 17.948], [5.558, 5.117, 17.886], [3.351, 6.082, 17.882], [1.079, 7.02, 17.973], [5.178, 8.04, 17.922], [2.924, 9.021, 17.945], [0.587, 10.007, 18.028], [4.65, 10.969, 17.943], [2.373, 11.952, 17.944], [0.037, 12.934, 17.981], [4.132, 13.94, 17.911], [1.854, 14.864, 17.959], [5.784, 3.654, 20.046], [3.511, 4.631, 20.046], [1.238, 5.608, 20.046], [5.33, 6.584, 20.046], [3.057, 7.561, 20.046], [0.784, 8.538, 20.046], [4.875, 9.515, 20.046], [2.602, 10.492, 20.046], [0.329, 11.469, 20.046], [4.42, 12.446, 20.046], [2.147, 13.423, 20.046], [-0.126, 14.4, 20.046], [3.966, 15.377, 20.046], [1.693, 2.677, 20.046], [-0.353, 2.188, 22.15], [3.738, 3.165, 22.15], [1.466, 4.142, 22.15], [5.557, 5.119, 22.15], [3.284, 6.096, 22.15], [1.011, 7.073, 22.15], [5.102, 8.05, 22.15], [2.829, 9.027, 22.15], [0.556, 10.004, 22.15], [4.648, 10.981, 22.15], [2.375, 11.958, 22.15], [0.102, 12.934, 22.15], [4.193, 13.911, 22.15], [1.92, 14.888, 22.15]]}, "run_times": ["search of a film's placings with PET-MAD (120 atoms): 151 s on 16 vCPUs (AMD EPYC).", "r²SCAN+rVV10 relaxation of a slab, 5 runs (56 to 120 atoms): 54 to 434 s each on 16 vCPUs (AMD EPYC, Intel Xeon).", "r²SCAN+rVV10 levels of a slab (120 atoms): 101 s on 16 vCPUs (AMD EPYC)."]}